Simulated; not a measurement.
{"formula": "Ag2Zn9In", "space_group": "R-3m", "property": "relaxed structure and formation energy", "method": {"name": "r²SCAN", "program": "dft", "known_error": "On alloys and other crystals with few anions or none in our tests, it missed measured formation enthalpies by 0.05 eV per atom and volumes by 1.5% on average. Its competing phases and elements may have used any of our builds. Put on one zero, their energies agreed within 0.13 meV per atom in nine of ten, but about one magnetic run in fifty ended in another state."}, "notes": ["A learned potential took the relaxation's first steps, and DFT finished it. No distortion of lower symmetry was looked for, except any that an order of spins or orbitals brings, so the crystal may be unstable against one.", "The hull is built from a list of measured and predicted phases of these elements, in the same method. Most of those were relaxed by a learned potential and then loosely by DFT, which in a few left the potential's cell as it was.", "In our tests the cohesive energies of 22 transition metals missed by 0.4 eV per atom on average, and a compound carries its elements' errors in proportion.", "The states at the Fermi level are averaged over about 0.1 eV.", "A label such as Zn1 counts that element's sites, in the structure's order.", "The formation energy is relative to fcc Ag, hcp Zn and tetragonal In.", "Our list of phases has no other structure of this formula, so none was compared."], "values": {"formation_energy_eV_per_atom": 0.023, "energy_above_hull_meV_per_atom": 55, "cohesive_energy_eV_per_atom": 1.76, "band_gap_eV": 0.0, "states_at_fermi_level_per_eV_per_atom": 0.3, "unenhanced_sommerfeld_coefficient_mJ_per_K2_per_mol_of_atoms": 0.7, "density_g_per_cm3": 8.05, "volume_Å3_per_atom": 15.79, "magnetic_order": "none", "dimensions_of_bonding": 3, "is_polar": false, "nearest_neighbours_Å": {"Zn–Zn": 2.52, "Ag–Zn": 2.92, "Zn–In": 2.94}, "neighbours": {"Ag": "12 Zn (6 at 2.92, 3 at 3.00 and 3 at 3.02 Å), 3 Ag at 3.18 Å and 1 In at 3.61 Å", "Zn1": "6 Zn at 2.52 Å and 6 Ag at 3.00 Å [icosahedron]", "Zn2": "9 Zn (3 at 2.62, 3 at 2.64 and 3 at 2.94 Å) and 3 In at 2.94 Å", "Zn3": "7 Zn at 2.52 to 2.64 Å, 3 Ag (2 at 2.92 and 1 at 3.02 Å) and 2 In at 3.35 Å [icosahedron]", "In": "18 Zn (6 at 2.94 and 12 at 3.35 Å) and 2 Ag at 3.61 Å"}, "lowest_mixture_of_other_formulas": [{"formula": "AgZn5", "space_group": "P-62m", "share_of_atoms": 0.875, "formation_energy_eV_per_atom": -0.032, "structure_is_from": "OQMD"}, {"formula": "Ag3ZnIn8", "space_group": "Pm-3m", "share_of_atoms": 0.083, "formation_energy_eV_per_atom": -0.052, "structure_is_by_analogy": true}, {"formula": "ZnIn2", "space_group": "Fm-3m", "share_of_atoms": 0.042, "formation_energy_eV_per_atom": -0.011, "structure_is_from": "Alexandria"}], "energy_above_that_mixture_meV_per_atom": 55}, "structure": {"cell": {"a": 5.093, "c": 25.309}, "sites": [["Ag", "6c", 0, 0, 0.3575], ["Zn", "3a", 0, 0, 0], ["Zn", "6c", 0, 0, 0.1667], ["Zn", "18h", 0.1647, 0.8353, 0.7471], ["In", "3b", 0, 0, 0.5]], "relaxed_in": "r²SCAN", "before_relaxation": {"source": "a calculated one from the Alexandria database", "space_group": "R-3m", "cell": {"a": 5.184, "c": 25.664}, "sites": [["Ag", "6c", 0, 0, 0.3564], ["Zn", "3a", 0, 0, 0], ["Zn", "6c", 0, 0, 0.1665], ["Zn", "18h", 0.1646, 0.8354, 0.7475], ["In", "3b", 0, 0, 0.5]]}}, "notes_on_the_results": {"notes": ["No lower state came from starting with parallel spins."]}, "run_times": {"relaxation_and_ground_state": ["The learned potential PET-MAD, first guess at the structure, which DFT may not use (12 atoms): 10 s on 4 vCPUs (AMD EPYC).", "r²SCAN single point, 5 runs (12 atoms): from 9 s (196 k-points, light settings) to 17 s (500 k-points) on 4 vCPUs (AMD EPYC), summing to 62 s.", "r²SCAN relaxation, 2 runs (12 atoms, 6 steps): 11 s (500 k-points) and 14 s (242 k-points) on 16 vCPUs.", "r²SCAN single point with band energies (12 atoms, 256 k-points, bands at 150 k-points): 16 s on 16 vCPUs (Intel Xeon).", "Together these used 16 vCPU-minutes."]}}